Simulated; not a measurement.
{"formula": "Cs3NaPu2Br9", "space_group": "P-3m1", "property": "magnetic ground state among collinear orders", "method": {"name": "r²SCAN+rVV10", "program": "dft", "known_error": "On compounds of Ce, Yb and the actinides in our tests, it told rightly whether a magnet has a net moment or is an antiferromagnet in 29 of 41, and gave moments to 30 of 43 that have no magnetic order."}, "notes": ["The moments are spins alone, and a site's is that within a sphere whose radius is about 0.4 of its atom's shortest bond.", "The values with spin–orbit coupling rest on a further run, with no atom moved and the spins started along c. All the others leave it out. A small change in an actinide's spin doesn't show that the coupling matters little.", "The polarisation is averaged over about 0.1 eV.", "A partly filled 5f shell has several states in r²SCAN, and a calculation can end in one that is up to 0.1 eV per atom above the lowest, with another gap and another ranking of the magnetic orders. In our tests, r²SCAN's volumes for metals with moments on plutonium ran from 6% too small to 10% too large. In our tests, r²SCAN put plutonium's dihalides, Pu₂Cl₅ and Pu₂Br₅ 50 to 150 meV per atom below mixtures of the metal and the trihalide. That is doubtful, since a study of the phase diagram of Pu and PuCl₃ found no lower chloride (Los Alamos report LADC-5728).", "The moments on plutonium are the spins alone, without the orbital moment, which opposes the spin and is usually as large or larger. The real moments on plutonium, and their order, may be quite different, and in many such metals they vanish. With five 5f electrons plutonium's real moment is about 1 μB at most, and with six it is zero, so a larger spin here doesn't mean a larger real moment.", "Without a U, r²SCAN+rVV10 can turn an insulating oxide or halide with moments into a metal.", "r²SCAN+rVV10 can give a metal moments that are too large, or that the real one lacks, and can choose the wrong order."], "caution": "Some of these results are doubtful; see the notes after them.", "structure": {"cell": {"a": 8.114, "c": 9.965}, "sites": [["Cs", "1a", 0, 0, 0], ["Cs", "2d", "1/3", "2/3", 0.3459], ["Na", "1b", 0, 0, 0.5], ["Pu", "2d", "1/3", "2/3", 0.8223], ["Br", "3e", 0.5, 0, 0], ["Br", "6i", 0.1633, 0.8367, 0.6667]], "relaxed_in": "r²SCAN+rVV10", "starting_structure": "a calculated one from the Alexandria database"}, "values": {"magnetic_order": "ferromagnetic", "kind_of_order_is_decided_in_this_method": false, "net_moment_μB_per_formula_unit": 11.0, "magnetisation_T": 0.23, "site_moments_μB": {"Pu": 5.14}, "spin_polarisation_at_fermi_level_percent": 100, "whole_band_gap_of_the_insulating_spin_eV": 5.0, "with_spin_orbit": {"sizes_of_spin_moments_μB": {"Pu": 4.97}, "net_spin_moment_μB_per_formula_unit": 10.72}, "without_it_on_the_same_k_points": {"sizes_of_spin_moments_μB": {"Pu": 5.14}, "net_spin_moment_μB_per_formula_unit": 11.0}, "list_of_orders_from_another_structure_or_filling": [{"order": "spins opposed in 1/3 of the Pu–Pu pairs at 5.87 Å and none at 7.92 Å", "energy_meV_per_magnetic_atom": -2.9}, {"order": "spins opposed in 1/3 of the Pu–Pu pairs at 5.87 Å and all at 7.92 Å", "energy_meV_per_magnetic_atom": -2.5}, {"order": "parallel spins", "energy_meV_per_magnetic_atom": 0}, {"order": "spins opposed in none of the Pu–Pu pairs at 5.87 Å and all at 7.92 Å", "energy_meV_per_magnetic_atom": 3.3}, {"order": "spins opposed in all of the Pu–Pu pairs at 5.87 Å and all at 7.92 Å", "energy_meV_per_magnetic_atom": 34}]}, "ground_state": {"method": "r²SCAN+rVV10", "program": "dft", "energy_above_hull_meV_per_atom": 0}, "notes_on_the_results": {"notes": ["By their coarse meshes of k-points, the list's energies can be several meV off.", "The runs in the list of orders had another structure, spin state or filling of the orbitals than the ground state, so their energies don't measure the coupling of its spins.", "The magnetic order is undecided, since the lowest states are too close to rank with confidence. One of them has opposed spins and no net moment, and the values are for another. The pairs that Br bridges at over 140° are Pu–Br–Pu at 5.87 Å (180°).", "No state is clearly lower than this one, of those found from 17 collinear starts. The list's distances and energies, per Pu, are from rougher runs with fewer k-points, on one structure close to the final one. With the two compared states relaxed and with the full k-points, the best other state (spins opposed in 1/3 of the pairs at 5.87 Å and all at 7.92 Å) lies 0.2 meV per Pu lower. That is so slight that parallel spins are shown by convention. The list leaves out further states, from +12.9 up.", "Parallel spins gain 79 meV per Pu on leaving the crystal's symmetry, under which the electrons share a degenerate level's orbitals equally. That comes from filling some of those orbitals rather than others, together with the distortion, and mostly from the filling if the atoms hardly move.", "Spin–orbit coupling, which the search of orders leaves out, splits an f shell's levels by itself, so the real crystal may gain nothing by distorting.", "A distortion to a lower symmetry strains the crystal by up to 0.4% and shifts atoms by up to 0.05 Å, which is averaged out in the structure that is given.", "The ground state's Fermi level lies about 0.2 eV above a gap of about 0.4 eV, with 1 electron between them for every 15 atoms. It is a half-metal, with its gap in the minority spin. DFT can miss strong correlation in the 5f bands of plutonium, so the real states at the Fermi level may be quite different."]}}